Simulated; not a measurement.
{"formula": "Cu2SnS3", "space_group": "Cc", "property": "relaxed structure and ground state", "method": {"name": "optB88-vdW", "program": "VASP 6.6.1", "in_general": "The crystal is relaxed with density functional theory in VASP, a plane-wave PAW code, using optB88-vdW, a nonlocal van der Waals functional, with spin. DFT starts from a learned potential's guess (PET-MAD or PET-OMat) where that lies near the starting structure, and from the starting structure too where the guess goes far. A few collinear magnetic orders are tried wherever a moment survives, and the relaxation keeps the starting symmetry unless such an order lowers it. All this is at 0 K, for perfectly ordered crystals, without zero-point energy, spin–orbit coupling or a Hubbard U. VASP gives the energies, forces and stresses, and our own optimiser moves the atoms and the cell, with the stress corrected for the finite cutoff."}, "structure": {"cell": {"a": 6.709, "b": 11.621, "c": 6.74, "beta": 109.68}, "sites": [["Cu", "4a", 0, 0.081, 0], ["Cu", "4a", 0.0117, 0.2472, 0.4989], ["Sn", "4a", 0.0212, 0.4073, 0.0162], ["S", "4a", 0.3707, 0.0918, 0.115], ["S", "4a", 0.3766, 0.2618, 0.636], ["S", "4a", 0.4089, 0.4153, 0.1362]], "relaxed_in": "optB88-vdW", "starting_structure": "a measured one from the Crystallography Open Database", "before_relaxation": {"space_group": "Cc", "cell": {"a": 6.656, "b": 11.525, "c": 6.658, "beta": 109.51}, "sites": [["Cu", "4a", 0, 0.0832, 0], ["Cu", "4a", 0.0045, 0.2475, 0.4996], ["Sn", "4a", 0.007, 0.4147, 0.0023], ["S", "4a", 0.3563, 0.0905, 0.0967], ["S", "4a", 0.3751, 0.2679, 0.6327], ["S", "4a", 0.4043, 0.4104, 0.1094]]}}, "values": {"volume_Å3_per_atom": 20.61, "density_g_per_cm3": 4.59, "formation_energy_eV_per_atom": -0.391, "band_gap_eV": 0.0, "magnetic_order": "none"}, "measured": ["Measured at an unlisted temperature: a = 6.656 Å, b = 11.525 Å, c = 6.658 Å and β = 109.51° (Kumar et al., Journal of Materials Chemistry A, 2021; COD 7246217). The relaxed volume is 2.8% larger. In the measured cell, the relaxed fractional coordinates put every atom within 0.13 Å of its measured place."], "notes_on_the_results": {"notes": ["Relaxed Cu₂SnS₃: space group Cc, 12 atoms in the primitive cell, 20.61 Å³ per atom, 4.59 g/cm³", "Neighbours: Cu1 has 4 S (1 at 2.30, 2 at 2.32 and 1 at 2.35 Å) [CuS₄ tetrahedron, angles 103 to 115°]. Cu2 has 4 S (3 at 2.31 and 1 at 2.35 Å) [CuS₄ tetrahedron, angles 107 to 114°]. Sn has 4 S (2 at 2.45 and 2 at 2.55 Å) [SnS₄ tetrahedron, angles 103 to 115°]. S1 has 2 Cu at 2.35 Å and 2 Sn at 2.55 Å. S2 has 3 Cu (2 at 2.31 and 1 at 2.32 Å) and 1 Sn at 2.45 Å. S3 has 3 Cu (1 at 2.30, 1 at 2.31 and 1 at 2.32 Å) and 1 Sn at 2.45 Å. The shortest Cu–Sn distance is 3.73 Å and Cu–Cu 3.81 Å.", "Formation energy: −0.391 eV per atom, from fcc Cu (space group Fm-3m), grey Sn (space group Fd-3m) and orthorhombic S₈ (space group Fddd).", "Magnetism: no moments. No lower state came from starting with parallel spins.", "Band gap (optB88-vdW): none, or under 0.05 eV, as the valence and conduction bands touch or nearly do. They are at most 0.03 eV apart, and the search goes no further. The density of states at the Fermi level, averaged over about 0.1 eV, is 0.03 per eV per atom."]}, "run_times": {"this_calculation": ["VASP, optB88-vdW single point, 5 runs (12 atoms): from 83 s (96 k-points, light settings) to 3.7 min (192 k-points) on 16 vCPUs, summing to 12 min.", "The learned potential PET-OMat, finite-difference Hessian to precondition DFT's relaxation (12 atoms): 10 s on 4 vCPUs (AMD EPYC).", "VASP, optB88-vdW relaxation (12 atoms, 84 k-points, 3 steps): 5.7 min on 16 vCPUs (Intel Xeon).", "VASP, optB88-vdW single point with band energies (12 atoms, 192 k-points, bands at 703 k-points): 17 min on 16 vCPUs (Intel Xeon).", "Together these used 9.4 vCPU-hours."]}}